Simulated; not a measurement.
{"material": "amorphous Si₅₄La₄₀Zr₆ oxide", "nominal_atomic_percent": {"La": 14.29, "O": 64.29, "Si": 19.29, "Zr": 2.14}, "how_its_cells_were_made": "The learned potential PET-MAD-S 1.6 cooled 6 melts of about 98 atoms (starting temperature 3700 to 4100 K) at 82 to 91 K/ps, with its pressure corrected to DFT's, to 45% of their starting temperature, and then to 300 K in a few ps. VASP, in r²SCAN+rVV10 without spin, then relaxed each glass's atoms and volume at 0 K. Springs kept the hot anions from pairing. So fast a quench leaves more disorder than a real glass has, and the composition may really crystallise or unmix.", "cells": 6, "density": {"method": "The volume that VASP's r²SCAN+rVV10 gave after the learned potential's quench.", "known_error": "It was 4% from the measured density (root mean square) in 45 oxide glasses and dense films.", "g_per_cm3": 4.38}, "thermal_conductivity": {"method": "Calculated by the harmonic theory of Allen and Feldman, in r²SCAN+rVV10 without spin, by our plane-wave PAW DFT code. That relaxed each cell's atoms again at its volume, to 0.003 eV/Å, and found its force constants by perturbation theory, at 500 eV and Γ. They were interpolated to 4×4×4 wavevectors, with the long-ranged forces of the Born charges. A mode's diffusivity sums its couplings to the others by the heat flux, and we gave that sum's delta function a Gaussian's standard deviation of 1.2 meV, which is four spacings of the lower half of the modes. The modes have Bose–Einstein statistics, and the structure is frozen at every temperature. Anharmonicity, the long free paths of sound waves, any electrons' heat and a film's interfaces are left out.", "known_error": "It usually reads low, and it failed its check on films. For about 55 bulk oxide glasses at room temperature, it gave a median 0.8 of the measured value, and 0.65 to 1.1 for eight in ten. About a quarter of those were measured as diffusivities, which we multiplied by our own heat capacities. For 19 oxide and nitride films the median was 0.8 too, but that range was 0.5 to 1.6, and it predicted the changes between one laboratory's films no better than assuming none. In–Zn and In–Ga–Zn oxides read 0.45 to 0.75, and no oxide of Hf or Zr could be checked. Other temperatures are nearly unchecked, and the cold values can be much lower still, as Si₃N₄'s was at 100 K.", "numerical_tests": "In tests on three to fourteen oxide cells each, other k-points, a higher cutoff or HSE06 moved the value at 300 K by under 2%. Twice the atoms moved Al₂O₃'s by 2%, and SiO₂'s by −1 ± 8%. VASP's force constants, with our own sum, agreed within 3% in two cells.", "cautions": ["Some of these results are doubtful; see the notes after them."], "at_300_k_w_per_m_k": 0.63, "its_standard_error_over_the_cells": 0.01, "by_cell_at_300_k_w_per_m_k": {"1": 0.628, "2": 0.597, "3": 0.637, "4": 0.639, "5": 0.608, "6": 0.674}, "thermal_diffusivity_at_300_k_mm2_per_s": 0.313, "by_temperature_w_per_m_k": {"100 K": 0.354, "150 K": 0.463, "200 K": 0.538, "250 K": 0.591, "300 K": 0.63, "400 K": 0.683, "500 K": 0.716, "600 K": 0.737}, "notes_on_the_results": {"cautions": ["In cells 1 and 3, some interpolated modes away from Γ are imaginary, and are left out."]}}, "minimum_thermal_conductivity": {"method": "Cahill and Pohl's formula, for comparison, with the speeds of sound from Voigt's averages of VASP's r²SCAN+rVV10 elastic constants. For those a learned potential proposed how the ions follow a strain.", "known_error": "For about 75 oxides and nitrides, the value at 300 K was a median 1.0 times the measured one, and 0.7 to 1.6 for eight in ten. Such cells' Young's moduli average about a fifth under the measured ones, so the speeds are probably a tenth low.", "longitudinal_and_transverse_speeds_km_per_s": [4.9, 2.62], "at_300_k_w_per_m_k": 0.87, "at_high_temperature_w_per_m_k": 0.96}, "thermodynamics": {"method": "Our harmonic sums over the same r²SCAN+rVV10 modes of our DFT code, at constant volume.", "known_error": "They weren't checked against measurements. They leave out anharmonicity, expansion, the glass transition and the configurational entropy.", "heat_capacity_j_per_g_k": {"100 K": 0.201, "150 K": 0.291, "200 K": 0.361, "250 K": 0.416, "300 K": 0.46, "400 K": 0.522, "500 K": 0.562, "600 K": 0.588}, "vibrational_entropy_at_300_k_j_per_k_and_mole_of_atoms": 18.9, "zero_point_energy_mev_per_atom": 82.2}, "vibrations": {"method": "Our sums over the same harmonic r²SCAN+rVV10 modes and Allen–Feldman diffusivities of our DFT code, with the cells pooled. A participation ratio is 1 where all atoms share a mode's energy equally.", "known_error": "They weren't checked against measurements. In four cells of various glasses, VASP's wavenumbers agreed within about 5 cm⁻¹ (root mean square). So small a cell describes the lowest band poorly, and overstates a localised mode's participation ratio.", "columns": ["per cent of the modes", "their mean diffusivity in mm²/s", "per cent of the conductivity at 300 K", "their mean participation ratio at Γ", "per cent of the infrared intensity at Γ, by the Born charges of every cell"], "by_wavenumber_per_cm": {"0 to 100": [10.2, 0.558, 26.2, 0.21, 1.3], "100 to 200": [17.5, 0.371, 28.7, 0.37, 7.0], "200 to 300": [14.9, 0.269, 16.6, 0.41, 9.2], "300 to 400": [11.6, 0.243, 10.4, 0.34, 7.6], "400 to 500": [11.8, 0.258, 9.6, 0.39, 11.8], "500 to 600": [7.8, 0.216, 4.7, 0.32, 5.8], "600 to 700": [3.1, 0.089, 0.6, 0.17, 2.7], "700 to 800": [3.1, 0.065, 0.4, 0.12, 2.7], "800 to 900": [4.9, 0.08, 0.5, 0.11, 13.8], "900 to 1000": [8.3, 0.154, 1.3, 0.17, 22.9], "1000 to 1100": [5.6, 0.219, 1.0, 0.14, 11.4], "1100 to 1200": [1.1, 0.17, 0.1, 0.05, 3.4], "1200 to 1300": [0.1, 0.08, 0.0, 0.02, 0.3]}}, "dielectric_response": {"method": "Perturbation theory in r²SCAN+rVV10 by our DFT code, on a shifted 2×2×2 mesh, with the ions' part from the harmonic modes at Γ. One soft mode can dominate that part in a cell, so these are medians over every cell.", "known_error": "These weren't themselves checked against measurements. In 356 oxide cells both constants were a median 2% above those of a method in VASP, whose static constant erred by about 25% against measured oxides. That one was 1.6 to 1.8 times too high for five of nine films with much La or Zr, and only 0.4 to 0.6 of the four highest measured constants, those of Nb₂O₅, SrTa₂O₆, LaLuO₃ and a bismuth borate.", "electronic_dielectric_constant": 3.21, "static_dielectric_constant": 13.1, "mean_born_charges_e": {"La": 4.01, "O": -2.02, "Si": 3.24, "Zr": 4.64}}, "run_times": ["r²SCAN+rVV10 relaxation, perturbation theory with a field and Allen–Feldman sums in our DFT code, 6 runs (98 to 101 atoms): 435 to 541 s each on 16 vCPUs (AMD EPYC)."]}